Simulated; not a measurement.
{"formula": "ZrSiS", "space_group": "P4/nmm", "property": "the elastic constants, and the bulk, shear and Young's moduli", "method": {"name": "small strains, starting from the crystal as relaxed in OFR2", "program": "VASP 6.6.1", "run_in": "OFR2", "as_run": ["VASP strained the relaxed crystal, in OFR2."], "in_general": "The cell is strained slightly along each independent direction, its atoms are relaxed, and the elastic constants are read from the stresses, in the ground state's own method and magnetic order. The moduli are Hill's means for a dense polycrystal at 0 K. They say how a perfect crystal gives at first, and nothing of when it yields or breaks. Our DFT code, VASP or ABINIT gives the forces and stresses, and our own scripts fit the constants to them. Outside our DFT code they also relax the atoms, and they correct VASP's stress for its cutoff."}, "notes": ["VASP strained the relaxed crystal, in OFR2."], "structure": {"origin_choice": 2, "cell": {"a": 3.542, "c": 8.066}, "sites": [["Zr", "2c", 0.25, 0.25, 0.2696], ["Si", "2a", 0.75, 0.25, 0], ["S", "2c", 0.25, 0.25, 0.6209]], "relaxed_in": "OFR2", "starting_structure": "a measured one from the Crystallography Open Database"}, "values": {"bulk_modulus_in_GPa": 138, "shear_modulus_in_GPa": 98, "Young's_modulus_in_GPa": 238}, "notes_on_the_results": {"notes": ["Elastic constants in GPa (atoms relaxed under strains of about 2%, x along a and y in the plane of a and b): C₁₁ = 270, C₁₂ = 77.4, C₁₃ = 82.5, C₃₃ = 223, C₄₄ = 96.2, C₆₆ = 130.", "A polycrystal, by Hill's mean: bulk modulus 138 GPa, shear modulus 97.9 GPa, Young's modulus 238 GPa, Poisson's ratio 0.21."]}, "run_times": {"this_calculation": ["The learned potential PET-OMat, finite-difference Hessian to precondition DFT's relaxation, 4 runs (6 atoms): 11 to 13 s each on 4 vCPUs (AMD EPYC), summing to 47 s.", "VASP, OFR2 relaxation in a fixed cell for the elastic constants, 4 runs (6 atoms, 3,249 k-points): from 31 min (9 steps) to 2.9 h (17 steps) on 32 vCPUs (AMD EPYC), summing to 5.6 h.", "Together these used 178 vCPU-hours."]}}